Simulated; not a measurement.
{"formula": "Cu2CdSiSe4", "space_group": "I-42m", "property": "refractive index and optical absorption", "method": {"name": "r²SCAN by independent particles, moved to HSE06's gap, without excitons, local fields, phonons or spin–orbit coupling", "program": "dft", "known_error": "In our tests on 54 crystals with direct gaps over 1.2 eV, it missed the refractive index measured below the gap by 3% on average, while Abbe numbers were about a quarter too high, and absorption near the edge was often only half the measured."}, "notes": ["The onsets share the error of HSE06's gap. In our tests on 80 compounds of Cu or Ag, HSE06 missed the measured gap by 0.35 eV on average, and was usually too narrow.", "The remaining notes are on the crystal's structure and ground state.", "r²SCAN puts Cu's and Ag's filled d levels too high, so such a compound's gap is typically 0.6 to 1.1 eV too narrow, and can close."], "caution": "Some of these results are doubtful; see the notes after them.", "structure": {"cell": {"a": 5.735, "c": 10.891}, "sites": [["Cu", "4d", 0, 0.5, 0.25], ["Cd", "2a", 0, 0, 0], ["Si", "2b", 0, 0, 0.5], ["Se", "8i", 0.2229, 0.2229, 0.3687]], "relaxed_in": "r²SCAN", "starting_structure": "a calculated one from the Alexandria database"}, "values": {"refractive_index_at_long_wavelengths": 2.74, "electronic_permittivity": 7.51, "refractive_index_at_589_nm": 3.0, "refractive_index_at_589_nm_by_polarisation": {"across c": 2.97, "along c": 3.05}, "birefringence_at_long_wavelengths": 0.048, "birefringence_at_589_nm": 0.076, "abbe_number": null, "onset_of_direct_absorption_at_1_per_μm_eV": 1.55, "onset_above_band_gap_eV": 0.04, "onset_of_direct_absorption_at_10_per_μm_eV": 2.7, "direct_absorption_at_589_nm_per_μm": 4.6, "efficiency_of_an_ideal_solar_cell_0.5_μm_thick_by_direct_absorption_percent": 29.9}, "ground_state": {"method": "r²SCAN", "program": "dft", "energy_above_hull_meV_per_atom": 0, "magnetic_order": "none"}, "notes_on_the_results": {"notes": ["Every transition is moved up by 0.77 eV, which makes the least direct gap 1.52 eV, as in HSE06. That is also its band gap.", "The transition across r²SCAN's least direct gap, at Γ, is allowed: its Kane energy 2|p|²/m is 2.95 eV, as a mean over polarisations (4.4 across c and 0.00 along c). That is summed over the 2 transitions within about 0.03 eV of the lowest. Another strong transition lies only 0.04 eV higher, and isn't counted.", "The polarisations' onsets lie close together: their spread, from where one reaches 1 per μm to where all do, is 0.03 eV.", "Up to 9 eV, the mean ε₂, smoothed, has peaks of 8.8 at 4.4 eV, 8.7 at 6.3 eV and 7.0 at 8.6 eV.", "Light of 589 nm lies above the direct gap, so the index there is the real part of a complex one, which we haven't tested and which can change fast with the wavelength. The mean index rises by 0.1315 from 656 to 486 nm, for an Abbe number of 15.2, which doesn't count, since the crystal absorbs at or near those wavelengths.", "Sunlight (AM1.5G) offers 28.5 mA/cm² above the band gap of 1.52 eV, of which a film 500 nm thick on a mirror, with no reflection at its front, absorbs 26.7. With only the radiative loss of a perfect absorber with that gap, a film's efficiency would be 29.9%. That is as uncertain as the absorption near the edge.", "The shift exceeds the gap that it corrects, so the strength of the absorption near the edge is uncertain."]}, "run_times": {"this_property": ["HSE06 single point with band energies (8 atoms, 75 k-points, bands at 1 k-point): 47 s on 16 vCPUs (AMD EPYC).", "r²SCAN single point with independent-particle optics, 2 runs (8 atoms, 200 k-points): 18 s (1 k-point for the optics, 13 empty bands) and 4.3 min (35 empty bands) on 4 vCPUs (AMD EPYC).", "Together these used 31 vCPU-minutes."]}}